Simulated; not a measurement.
{"formula": "InGaN2", "space_group": "Pmc2_1", "property": "self-trapping of a carrier as a small polaron", "of": {"carrier": "hole"}, "method": {"name": "r²SCAN supercell at one k-point, searched from several distortions in PBEsol, with the carrier's self-interaction avoided by taking its energy from an orbital of the distorted, neutral cell and its forces from a run with a twentieth of it", "program": "VASP 6.6.1, with our DFT code for the permittivities", "known_error": "In 34 cases in oxides and halides, of which only three were free holes, it agreed with measurement on whether a carrier traps itself."}, "notes": ["A starting distortion around a single atom was calculated for N, and for no other element."], "structure": {"cell": {"a": 3.344, "b": 5.855, "c": 5.452}, "sites": [["In", "2a", 0, 0.1736, 0], ["Ga", "2b", 0.5, 0.3394, 0.499], ["N", "2a", 0, 0.1838, 0.6014], ["N", "2b", 0.5, 0.3573, 0.1423]], "relaxed_in": "r²SCAN", "starting_structure": "an ordered model of a disordered alloy, made by putting other elements into a structure from the Materials Project or the Crystallography Open Database and relaxing it with the learned potential PET-OMat"}, "values": {"trapping_energy_eV": 0.0}, "ground_state": {"method": "r²SCAN", "program": "our DFT code", "energy_above_hull_meV_per_atom": 33, "magnetic_order": "none"}, "notes_on_the_results": {"notes": ["The supercell has 64 atoms, and its images lie 10.4 Å apart. In that cell, at one mean-value k-point, away from Γ, VASP relaxed two starting distortions with PBEsol, in which none bound the hole, and then the likeliest of them with r²SCAN. In r²SCAN, at that k-point, the undistorted cell's highest filled orbital is 79% on N, 13% on In and 8% on Ga, counting only what lies within spheres about the atoms.", "No self-trapped hole was found. From the likeliest starting structure it spread too far to count as localised in both functionals, even when the forces that it exerts on the atoms were artificially increased. So the trapping energy is given as 0. A large polaron, wider than the cell, isn't ruled out.", "The remaining notes are on the crystal's structure and ground state.", "At its size, the gap in r²SCAN is typically 20 to 40% too narrow, by our tests, and can be under half the real one."]}, "run_times": {"this_property": ["Our DFT code, r²SCAN single point (8 atoms, 90 k-points): 5 s on 4 vCPUs (AMD EPYC).", "Our DFT code, r²SCAN DFPT Γ-point phonons, permittivity and Born charges with their ground state (8 atoms, 224 k-points, further k-points of its own for the field's response): 33 s on 16 vCPUs (AMD EPYC).", "pydefect, finite-size charge corrections: 3 s on 4 vCPUs (AMD EPYC)."]}}